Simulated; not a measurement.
{"formula": "Rb3Ce2AcSe6", "space_group": "C2/m", "property": "relaxed structure and formation energy", "method": {"name": "r²SCAN+rVV10", "program": "dft", "known_error": "On compounds with a large volume per atom in our tests, it missed measured formation enthalpies by 0.06 eV per atom and volumes by 1.7% on average."}, "notes": ["A learned potential took the relaxation's first steps, and DFT finished it. No distortion of lower symmetry was looked for, except any that an order of spins or orbitals brings, so the crystal may be unstable against one.", "The values with spin–orbit coupling rest on a further run, with no atom moved and the spins started along c. All the others leave it out.", "The hull is built from a list of measured and predicted phases of these elements, in the same method. Most of those were relaxed by a learned potential and then loosely by DFT, which in a few left the potential's cell as it was.", "A label such as Rb1 counts that element's sites, in the structure's order.", "The formation energy is relative to bcc Rb, fcc Ce, fcc Ac and trigonal Se.", "Our list of phases has no other structure of this formula, so none was compared.", "r²SCAN leaves the 4f electron of trivalent Ce at the Fermi level, which can make an insulator a metal. A partly filled 4f shell has several states in r²SCAN, and a calculation can end in one that is up to 0.1 eV per atom above the lowest.", "Actinium has no stable isotope, so this crystal is radioactive.", "r²SCAN+rVV10 can choose the wrong magnetic order, or give one to a crystal that really has none.", "The moment on Ce is the spin alone, without the orbital moment, which opposes the spin and is usually larger."], "caution": "Some of these results are doubtful; see the notes after them.", "values": {"formation_energy_eV_per_atom": -2.039, "energy_above_hull_meV_per_atom": 3, "cohesive_energy_eV_per_atom": 4.64, "band_gap_eV": 1.08, "gap_is_direct": true, "least_direct_gap_eV": 1.08, "density_g_per_cm3": 5.05, "volume_Å3_per_atom": 33.9, "magnetic_order": "antiferromagnetic", "kind_of_order_is_decided_in_this_method": true, "net_moment_μB_per_formula_unit": 0.0, "formation_energy_with_spin_orbit_eV_per_atom": -2.036, "band_gap_with_spin_orbit_eV": 1.02, "dimensions_of_bonding": 3, "is_polar": false, "nearest_neighbours_Å": {"Ce–Se": 3.01, "Ac–Se": 3.11, "Rb–Se": 3.41}, "neighbours": {"Rb1": "6 Se (2 at 3.41 and 4 at 3.49 Å) [RbSe₆ octahedron, angles 79 to 101°]", "Rb2": "6 Se (2 at 3.42, 2 at 3.48 and 2 at 3.50 Å) [RbSe₆ octahedron, angles 79 to 101°]", "Ce": "6 Se at 3.01 Å [CeSe₆ octahedron, angles 84 to 94°]", "Ac": "6 Se at 3.11 Å [AcSe₆ octahedron, angles 85 to 95°]", "Se1": "2 Ce at 3.01 Å, 1 Ac at 3.11 Å and 3 Rb (1 at 3.41 and 2 at 3.48 Å)", "Se2": "2 Ce at 3.01 Å, 1 Ac at 3.11 Å and 3 Rb (1 at 3.42, 1 at 3.49 and 1 at 3.50 Å)"}, "lowest_mixture_of_other_formulas": [{"formula": "RbCeSe2", "space_group": "R-3m", "share_of_atoms": 0.667, "formation_energy_eV_per_atom": -2.017, "structure_is_from": "the Materials Project"}, {"formula": "RbAcSe2", "space_group": "R-3m", "share_of_atoms": 0.333, "formation_energy_eV_per_atom": -2.092, "structure_is_by_analogy": true}], "energy_above_that_mixture_meV_per_atom": 3}, "structure": {"cell": {"a": 7.717, "b": 13.368, "c": 8.298, "beta": 108.1}, "sites": [["Rb", "2a", 0, 0, 0], ["Rb", "4g", 0, 0.3349, 0], ["Ce", "4h", 0, 0.1668, 0.5], ["Ac", "2d", 0, 0.5, 0.5], ["Se", "4i", 0.2254, 0, 0.7055], ["Se", "8j", 0.2403, 0.3284, 0.7056]], "relaxed_in": "r²SCAN+rVV10", "before_relaxation": {"source": "a calculated one from the Alexandria database", "space_group": "C2/m", "cell": {"a": 7.769, "b": 13.455, "c": 8.41, "beta": 107.96}, "sites": [["Rb", "2a", 0, 0, 0], ["Rb", "4g", 0, 0.3345, 0], ["Ce", "4h", 0, 0.1668, 0.5], ["Ac", "2d", 0, 0.5, 0.5], ["Se", "4i", 0.2237, 0, 0.702], ["Se", "8j", 0.2392, 0.3282, 0.702]]}}, "notes_on_the_results": {"notes": ["The lowest orders that were compared lie within 1 meV per magnetic atom of each other, so in this method the crystal would order only below about 10 K, if at all, unless other pairs of spins couple more strongly.", "Through its 6 Se, Ce shares edges with 3 Ce and 3 Ac. Through its 6 Se, Ac shares edges with 6 Ce. That count leaves out Rb.", "The band gap is direct, at the zone-boundary point k = (0, 1, 0.5). The valence bands are as high at Γ, to within 0.01 eV. Here k is in the reciprocal axes of the conventional cell.", "Beside the open 4f shell of trivalent Ce, the gap in r²SCAN+rVV10 usually opens at the 4f levels, and one of this size was typically a third of HSE06's in our tests."]}, "run_times": {"relaxation_and_ground_state": ["The learned potential PET-MAD, first guess at the structure, which DFT may not use (12 atoms): 12 s on 4 vCPUs (AMD EPYC).", "r²SCAN+rVV10 single point, 2 runs (12 atoms): 64 s (48 k-points, light settings) and 91 s (3×3×3 k-mesh, spin-polarised) on 4 vCPUs (Intel Xeon).", "r²SCAN+rVV10 single point, 15 runs (spin-polarised): from 25 s (24 atoms, 24 k-points, light settings) to 76 s (12 atoms, 100 k-points) on 16 vCPUs, summing to 11 min.", "r²SCAN+rVV10 relaxation (12 atoms, 48 k-points, spin-polarised, 5 steps): 2.0 min on 16 vCPUs (AMD EPYC).", "r²SCAN+rVV10 single point with band energies, 4 runs (12 atoms, spin-polarised): from 37 s (3×3×3 k-mesh, bands at 10 k-points) to 2.1 min (100 k-points, bands at 11 k-points) on 16 vCPUs, summing to 5.7 min.", "r²SCAN+rVV10+SOC single point with band energies (12 atoms, 3×3×3 k-mesh, bands at 10 k-points): 4.2 min on 16 vCPUs (AMD EPYC).", "Together these used 6.2 vCPU-hours."]}}